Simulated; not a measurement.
{"formula": "Na2MnSe3", "space_group": "C2/m", "property": "Bader charges", "method": {"name": "r²SCAN, with Bader's analysis of the density", "program": "our DFT code", "known_error": "In our tests on over 100 crystals, our DFT code's and VASP's mean charges of an element differed by 0.01 e in the median, and by about 0.3 e at most, in perchlorates, where our DFT code's match a calculation with all the electrons."}, "notes": ["Sites are numbered by element in the order of the structure's list, and are given only where an element's atoms differ by 0.05 e or more.", "A Bader charge is not an oxidation state: in a salt it's usually smaller, and in an alloy it also counts how the atoms share the space.", "Our own script averages the atoms' charges, and gives any maximum of the density on a bond between two like atoms of a non-metal or metalloid to those atoms.", "The remaining notes are on the crystal's structure and ground state.", "r²SCAN can choose the wrong magnetic order, or give one to a crystal that really has none."], "caution": "The crystal's structure or ground state is in some doubt; see the notes after the results.", "values": {"mean_charges_e": {"Na": 0.85, "Mn": 1.2, "Se": -0.96}, "charges_of_unlike_sites_e": {"Se1": -1.01, "Se2": -0.94}, "mean_basin_volumes_Å3": {"Na": 9.5, "Mn": 10.6, "Se": 34.1}}, "structure": {"cell": {"a": 6.692, "b": 11.614, "c": 7.17, "beta": 108.77}, "sites": [["Na", "2a", 0, 0, 0], ["Na", "2d", 0, 0.5, 0.5], ["Na", "4g", 0, 0.3466, 0], ["Mn", "4h", 0, 0.1677, 0.5], ["Se", "4i", 0.1944, 0, 0.7067], ["Se", "8j", 0.24, 0.1896, 0.2938]], "relaxed_in": "r²SCAN", "starting_structure": "a calculated one from the Alexandria database"}, "ground_state": {"method": "r²SCAN", "program": "our DFT code", "energy_above_hull_meV_per_atom": 13, "magnetic_order": "antiferromagnetic"}, "notes_on_the_results": {"notes": ["The remaining notes are on the crystal's structure and ground state.", "Without a U, the gap in r²SCAN of a compound with moments on an open d shell can be several times too narrow."]}, "run_times": {"this_property": ["Our DFT code, r²SCAN single point with Bader charges (12 atoms, 160 k-points, spin-polarised): 62 s on 16 vCPUs (Intel Xeon)."]}}